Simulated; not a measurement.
{"formula": "Mn5Si3O12", "space_group": "C2/c", "property": "the elastic constants, and the bulk, shear and Young's moduli, in HSE06", "method": {"name": "small strains in HSE06, starting from the crystal as relaxed in HSE06", "program": "dft", "run_in": "HSE06", "as_run": ["The DFT code strained the relaxed crystal in HSE06. Its stresses aren't corrected for its coarse k-mesh, since we make no such correction for a magnetic insulator."], "by_quantity": ["elastic constant C₁₁, elastic constant C₁₂, elastic constant C₁₃, elastic constant C₃₃, elastic constant C₄₄, elastic constant C₆₆: HSE06; in the listed cell's axes, as a mean over any domains of the calculated C2/c structure"], "in_general": "The crystal is relaxed in HSE06, with D3 dispersion if its ground state is in HSE06+D3 or has layers, chains or molecules, and strained slightly along each independent direction, in its magnetic order. Each cell's atoms are relaxed on a coarse k-mesh, and r²SCAN's change of stress on a fine one corrects for that, except in magnetic, correlated or nearly gapless insulators. The moduli are Hill's means at 0 K. The DFT code relaxes the crystal and each strained cell's atoms, and gives the stresses. Our own scripts combine them and fit the constants."}, "notes": ["The DFT code strained the relaxed crystal in HSE06. Its stresses aren't corrected for its coarse k-mesh, since we make no such correction for a magnetic insulator."], "structure": {"cell": {"a": 11.918, "b": 16.565, "c": 10.263, "beta": 125.21}, "sites": [["Mn", "4a", 0, 0, 0], ["Mn", "4b", 0, 0.5, 0], ["Mn", "4c", 0.25, 0.25, 0], ["Mn", "4d", 0.25, 0.25, 0.5], ["Mn", "4e", 0, 0.1229, 0.25], ["Mn", "4e", 0, 0.628, 0.25], ["Mn", "8f", 0.0638, 0.3091, 0.1272], ["Mn", "8f", 0.1944, 0.0598, 0.8671], ["Si", "8f", 0.0702, 0.1888, 0.6295], ["Si", "8f", 0.1876, 0.4333, 0.3862], ["Si", "8f", 0.2458, 0.123, 0.2375], ["O", "8f", 0.0177, 0.0962, 0.621], ["O", "8f", 0.0383, 0.2603, 0.9113], ["O", "8f", 0.0961, 0.4027, 0.6187], ["O", "8f", 0.1018, 0.204, 0.4958], ["O", "8f", 0.1075, 0.4949, 0.9159], ["O", "8f", 0.1342, 0.3421, 0.3916], ["O", "8f", 0.1399, 0.0477, 0.1933], ["O", "8f", 0.1539, 0.0455, 0.4679], ["O", "8f", 0.1536, 0.4311, 0.2077], ["O", "8f", 0.1717, 0.194, 0.2719], ["O", "8f", 0.2062, 0.1919, 0.8152], ["O", "8f", 0.233, 0.3535, 0.9026]], "relaxed_in": "HSE06", "starting_structure": "a measured one from the Crystallography Open Database"}, "values": {"bulk_modulus_in_HSE06_in_GPa": 149, "shear_modulus_in_HSE06_in_GPa": 60, "Young's_modulus_in_HSE06_in_GPa": 159}, "notes_on_the_results": {"notes": ["Elastic constants in GPa (atoms relaxed under strains of about 1%, x along a and y in the plane of a and b, averaged over magnetic domains): C₁₁ = 224, C₁₂ = 101, C₁₃ = 102, C₂₂ = 241, C₂₃ = 119, C₃₃ = 232, C₄₄ = 63.0, C₅₅ = 54.3, C₆₆ = 60.2, C₁₅ = 5.4, C₂₅ = −0.8, C₃₅ = −2.3, C₄₆ = −3.3.", "A polycrystal, by Hill's mean: bulk modulus 149 GPa, shear modulus 60.3 GPa, Young's modulus 159 GPa, Poisson's ratio 0.32."]}, "run_times": {"this_calculation": ["HSE06 relaxation in a fixed cell for the elastic constants, 13 runs (80 atoms, 8 k-points, spin-polarised): from 3.2 min (6 steps) to 6.6 min (8 steps) on 32 vCPUs, summing to 61 min."]}}